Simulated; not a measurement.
{"subject": "2H-WS₂ with Ta on 4.17% of the W sites (7.7×10²⁰ cm⁻³)", "series": ["Dopants on 4.17% of the W sites of 2H-WS₂ (7.7×10²⁰ cm⁻³)", "Ta on W in 2H-WS₂"], "host": {"name": "2H-WS₂", "space_group": "P6_3/mmc", "conventional_vectors_ang": {"a": [3.17, 0.0, 0.0], "b": [-1.585, 2.746, 0.0], "c": [0.0, 0.0, 12.494]}, "about": "Its lattice was relaxed beforehand in our DFT code, with r²SCAN+rVV10. It's the bulk layered crystal, and not a monolayer. Where the cell has several layers, only one holds a dopant.", "conduction_edge_at": "0.53 of the way from Γ to K", "valence_edge_at": "Γ"}, "cell": {"about": "One neutral dopant in a periodic cell with the undoped lattice, so the dopants form an ordered array, all of them substitutional, with no pairs, clusters or compensating defects. It doesn't show whether so much can be dissolved, or how much of it would be active in a real sample. In particular, one neutral dopant can't form a negative DX centre by taking another's electron.", "formula": "W23S48Ta", "nearest_dopants_apart_ang": 11.0, "vectors_ang": [[0.0, -10.983, 0.0], [-9.511, -5.491, 0.0], [0.0, 0.0, -12.494]]}, "structure": {"method": "r²SCAN+rVV10 in VASP 6.6.1 (our patched build), on a k-mesh of 3×3×3, through Γ, with our own optimiser. PBEsol first relaxed 6 starts with no symmetry in a cell of 72 atoms: the dopant on its site, with its neighbours moved out or in, with a bond broken in either of two ways, and shaken. r²SCAN+rVV10 then relaxed the lowest few there, each with the symmetry that it nearly had, and the best once more with no symmetry and a bond stretched. A form with less symmetry is taken only if it's lower by about 0.03 eV. In r²SCAN+rVV10, a dopant whose valence differs from the replaced atom's began with a moment, and unless one is given lost it, or was lower without it. A hybrid's own relaxation, which wasn't run, might trap a carrier that this leaves free.", "site": "W site, beside 6 S", "point_group": "-6m2", "keeps_the_site's_symmetry": true, "dopant's_move_ang": 0.0, "bonds_ang": ["S 2.441", "S 2.441", "S 2.441", "S 2.441", "S 2.441", "S 2.441"], "the_replaced_atom's_bonds_ang": ["S 2.409", "S 2.409", "S 2.409", "S 2.409", "S 2.409", "S 2.409"], "atoms_near_the_dopant_ang": ["Ta 0.000 0.000 0.000", "S 0.000 1.865 1.576", "S 0.000 1.865 -1.576", "S -1.615 -0.932 1.576", "S -1.615 -0.932 -1.576", "S 1.615 -0.932 1.576", "S 1.615 -0.932 -1.576", "W -1.596 -2.755 0.000", "W 3.184 -0.005 0.000", "W 1.596 -2.755 0.000", "W -1.588 2.760 0.000", "W -3.184 -0.005 0.000", "W 1.588 2.760 0.000", "S 3.168 1.829 1.561", "S 3.168 1.829 -1.561", "S 0.000 -3.658 1.561", "S 0.000 -3.658 -1.561", "S -3.168 1.829 1.561", "S -3.168 1.829 -1.561"]}, "lattice_strain": {"method": "r²SCAN+rVV10 in VASP 6.6.1 (our patched build): the doped cell's stress, less the undoped cell's and corrected for the plane waves' cutoff and the forces left on its atoms, over the host's stiffness. This is the strain that would free the cell, to first order, averaged over the dopant's orientations. It includes the free carriers' own effect. The bands below are at the undoped lattice, and the gap's further change is the undoped host's under this strain, in r²SCAN+rVV10.", "known_error": "Against measured lattices, for 17 dopants in Si, Ge, diamond, GaAs, GaSb and two oxides, the median error in the strain over the dopants' density was 0.25 Å³, or 9%, with every sign right, which passed our check. In those oxides, Nb's in SrTiO₃ was 1% too large, and Sn's in In₂O₃ 37% too small. It has no layered host.", "mean_linear_strain_percent": -0.06, "by_axis_percent": {"across c": 0.311, "along c": -0.803}, "linear_strain_over_the_dopants'_density_ang3": -0.79, "gap's_further_change_eV": -0.046}, "bands": {"method": "Each method is a self-consistent run in VASP 6.6.1 (our patched build) on the structure above, with a Gaussian smearing of 0.08 eV and no spin–orbit coupling. Our own script unfolds its orbitals by projecting them on the host's Bloch states. A doped cell's band edge is where most of the weight of the host's edge state has gone, so the dopant's own states may lie in the gap beyond it. Where the dopant splits degenerate states, an edge or valley is the mean of those that fold onto one k-point of the cell. Changes are from the same cell with no dopant, and an edge's own shift is against the mean potential at the cores of the host's atoms beyond the dopant's neighbours. A share on an atom is that of the weight within all the atoms' spheres. Carriers count as free where over half of their orbital (or 35%, if that gives a whole number of them) lies on the host's few states nearest the edge, or nearly all on its nearest dozen, and the edge itself holds some. Two filled orbitals that share one such state evenly count as one. The plane waves reach 330 eV, with the PAW files S_GW, Ta_pv and W_sv. The undoped host's Fermi surface for that many carriers comes from fine k-meshes of its primitive cell, in the same method, at 0 K, and gives the rigid bands' values. The unfolded band's shift and slope at 2 pairs of k-points then give the values with the dopant, and those with the same carriers in a uniform background in its place. Those points lie away from the array's Bragg planes, on HSE06's surface for the nearest of 0.5, 1, 2 or 3 carriers in the cell. An ordered array also slows an orbital just by mixing in the host's states that it folds nearby, as a random alloy wouldn't. So the slope is divided by that which the same mixture of up to 14 of the nearest would have in the rigid bands. The Fermi level and the edges keep the array's repulsion between those states, except among nearly level ones, whose mean is taken. The optical mass is ne²/ε₀ωp², with ωp unscreened, so a measured plasma edge lies lower by about √ε∞. It has no enhancement by phonons. None of these functionals has the carriers' dynamical screening, which narrows a real doped crystal's gap, and only the hybrid has part of their exchange. The array folds host states near the valence edge onto each other, and the dopant's self-consistent potential mixes them. The scattering potential is the root-mean-square matrix element between those that first become nearly level, about 0.67 eV from the edge and 0.66 Å⁻¹ apart, times the cell's volume. Where a second band is nearly level at the same wavevector, the mean includes the element with it too, which may be zero by symmetry. In the Born approximation the rate of scattering between them goes as its square. It isn't a mobility, and says nothing of scattering between other states. It's left out where the dopant mixes them strongly with further levels.", "known_error": "The masses missed our check against measured plasma energies: for 10 pairs of host and dopant, HSE06's median error was 32%, and the meta-GGAs' 19 to 34%. In HSE06, Mo in In₂O₃ got no mass, and counts as a miss. P in Ge was within 1%, Sn in In₂O₃ about 10% too light, C in GaAs 45% too heavy, and Nb in SrTiO₃ 65% too light. Two labs' masses for Al in ZnO themselves differ by a factor of 1.8. The rise of the absorption edge, or of the Fermi level over the valence edge, missed our check: for 10 donors in oxides and GaN, HSE06's was always above the measured one, by a median of 0.24 eV, or 82%, and the meta-GGAs' by 0.23 to 0.29 eV. It had the right order in 39 of the 41 pairs of one lab's samples that differ by over 0.05 eV. The gap's narrowing by carriers missed our check: for Si in β-Ga₂O₃ and Zn in GaAs, HSE06 gave only about 12% of that inferred from measurements, and the meta-GGAs about 5%. In our tests on F in ZnO and Al in Si, a cutoff of 620 eV with finer grids moved the meta-GGAs' change of gap, Fermi level and mass by at most 1%. For Al in 54 atoms of Si, a finer k-mesh moved HSE06's by 3%, 1% and under 1%. The array's shape matters. For 147 dopants in two shapes of cell, scaled to one concentration, r²SCAN's change of gap differed by a median of 0.012 eV (28% of it), and for one in ten by over 0.04 eV, or more than its own size. Between two shapes of cell, for 120 donors and acceptors in r²SCAN, the dopant's effect on the Fermi level differed by a median of 0.006 eV (2% of its depth), and for one in ten by over 0.04 eV (9%). Its effect on the mass differed by under 4% of the mass for nine in ten. ", "HSE06, a screened hybrid": {"k_mesh": "2×2×2, shifted off Γ", "spin": "It was run without spin.", "outcome": "Each dopant gives 1 free hole to the host's valence band, or 7.7×10²⁰ cm⁻³.", "undoped_gap_eV": 1.576, "gap_change_eV": -0.087, "conduction_edge": {"shift_eV": 0.042, "weight_kept_percent": 98, "on_the_dopant_percent": 0.6}, "valence_edge": {"shift_eV": 0.129, "weight_kept_percent": 97, "on_the_dopant_percent": 3.0}, "next_valleys": [{"band": "conduction", "at": "0.25 of the way from K to H", "from_the_edge_when_undoped_eV": 0.122, "change_eV": 0.021}], "free_holes": {"with_the_dopant": {"fermi_level_below_the_valence_edge_eV": 0.443, "fermi_level_below_the_conduction_edge_eV": 1.932, "optical_mass_in_electron_masses": 0.713, "unscreened_plasma_energy_eV": 1.22}, "undoped_in_a_uniform_background": {"gap_change_eV": -0.039, "fermi_level_below_the_valence_edge_eV": 0.469, "optical_mass_in_electron_masses": 0.702, "unscreened_plasma_energy_eV": 1.23}, "undoped_with_rigid_bands": {"fermi_level_below_the_valence_edge_eV": 0.454, "optical_mass_in_electron_masses": 0.721, "optical_mass_by_axis": {"across c": 0.682, "along c": 0.817}, "unscreened_plasma_energy_eV": 1.21, "states_at_the_fermi_level_per_eV_cm3": 2.9e+21}}, "band_at_the_fermi_surface": {"slope_over_the_undoped_band's": 1.01, "at_each_pair_of_k_points": [1.01, 1.01], "with_only_the_seven_nearest_put_down_to_the_array": 0.98, "with_the_array's_own_slowing": 0.93, "weight_kept_percent": 89, "on_the_dopant_percent": 5.7, "mostly_in_its_shell": "d", "on_the_replaced_atom_when_undoped_percent": 2.9}, "scattering_potential_for_holes_eV_ang3": 96.0}, "r²SCAN, a meta-GGA": {"k_mesh": "5×5×5, through Γ", "spin": "It was run without spin.", "outcome": "Each dopant gives 1 free hole to the host's valence band, or 7.7×10²⁰ cm⁻³.", "undoped_gap_eV": 1.149, "gap_change_eV": -0.045, "conduction_edge": {"shift_eV": 0.036, "weight_kept_percent": 97, "on_the_dopant_percent": 0.6}, "valence_edge": {"shift_eV": 0.082, "weight_kept_percent": 96, "on_the_dopant_percent": 3.1}, "next_valleys": [{"band": "conduction", "at": "0.25 of the way from K to H", "from_the_edge_when_undoped_eV": 0.168, "change_eV": 0.026}], "free_holes": {"with_the_dopant": {"fermi_level_below_the_valence_edge_eV": 0.396, "fermi_level_below_the_conduction_edge_eV": 1.5, "optical_mass_in_electron_masses": 0.79, "unscreened_plasma_energy_eV": 1.16}, "undoped_in_a_uniform_background": {"gap_change_eV": 0.009, "fermi_level_below_the_valence_edge_eV": 0.423, "optical_mass_in_electron_masses": 0.774, "unscreened_plasma_energy_eV": 1.17}, "undoped_with_rigid_bands": {"fermi_level_below_the_valence_edge_eV": 0.424, "optical_mass_in_electron_masses": 0.772, "optical_mass_by_axis": {"across c": 0.728, "along c": 0.878}, "unscreened_plasma_energy_eV": 1.17, "states_at_the_fermi_level_per_eV_cm3": 3.1e+21}, "rigid_bands'_change_with_spin_orbit_coupling": {"fermi_level's_depth_eV": -0.001, "optical_mass_percent": 1}}, "band_at_the_fermi_surface": {"slope_over_the_undoped_band's": 0.98, "at_each_pair_of_k_points": [0.98, 0.98], "with_only_the_seven_nearest_put_down_to_the_array": 0.95, "with_the_array's_own_slowing": 0.89, "weight_kept_percent": 88, "on_the_dopant_percent": 5.9, "mostly_in_its_shell": "d", "on_the_replaced_atom_when_undoped_percent": 2.8}, "scattering_potential_for_holes_eV_ang3": 88.0}, "TASK, a meta-GGA made for band gaps": {"k_mesh": "5×5×5, through Γ", "spin": "It was run without spin.", "outcome": "Each dopant gives 1 free hole to the host's valence band, or 7.7×10²⁰ cm⁻³.", "undoped_gap_eV": 1.374, "gap_change_eV": -0.061, "conduction_edge": {"shift_eV": 0.032, "weight_kept_percent": 96, "on_the_dopant_percent": 0.5}, "valence_edge": {"shift_eV": 0.094, "weight_kept_percent": 96, "on_the_dopant_percent": 3.2}, "next_valleys": [{"band": "conduction", "at": "0.25 of the way from K to H", "from_the_edge_when_undoped_eV": 0.022, "change_eV": 0.036}], "free_holes": {"with_the_dopant": {"fermi_level_below_the_valence_edge_eV": 0.409, "fermi_level_below_the_conduction_edge_eV": 1.722, "optical_mass_in_electron_masses": 0.758, "unscreened_plasma_energy_eV": 1.18}, "undoped_in_a_uniform_background": {"gap_change_eV": 0.005, "fermi_level_below_the_valence_edge_eV": 0.44, "optical_mass_in_electron_masses": 0.744, "unscreened_plasma_energy_eV": 1.19}, "undoped_with_rigid_bands": {"fermi_level_below_the_valence_edge_eV": 0.441, "optical_mass_in_electron_masses": 0.743, "optical_mass_by_axis": {"across c": 0.698, "along c": 0.853}, "unscreened_plasma_energy_eV": 1.19, "states_at_the_fermi_level_per_eV_cm3": 3e+21}}, "band_at_the_fermi_surface": {"slope_over_the_undoped_band's": 0.98, "at_each_pair_of_k_points": [0.98, 0.98], "with_only_the_seven_nearest_put_down_to_the_array": 0.95, "with_the_array's_own_slowing": 0.88, "weight_kept_percent": 87, "on_the_dopant_percent": 6.2, "mostly_in_its_shell": "d", "on_the_replaced_atom_when_undoped_percent": 2.8}, "scattering_potential_for_holes_eV_ang3": 97.0}, "LAK, a meta-GGA made for gaps and bonding": {"k_mesh": "5×5×5, through Γ", "spin": "It was run without spin.", "outcome": "Each dopant gives 1 free hole to the host's valence band, or 7.7×10²⁰ cm⁻³.", "undoped_gap_eV": 1.193, "gap_change_eV": -0.052, "conduction_edge": {"shift_eV": 0.038, "weight_kept_percent": 97, "on_the_dopant_percent": 0.6}, "valence_edge": {"shift_eV": 0.09, "weight_kept_percent": 96, "on_the_dopant_percent": 3.1}, "next_valleys": [{"band": "conduction", "at": "0.25 of the way from K to H", "from_the_edge_when_undoped_eV": 0.163, "change_eV": 0.029}], "free_holes": {"with_the_dopant": {"fermi_level_below_the_valence_edge_eV": 0.408, "fermi_level_below_the_conduction_edge_eV": 1.548, "optical_mass_in_electron_masses": 0.772, "unscreened_plasma_energy_eV": 1.17}, "undoped_in_a_uniform_background": {"gap_change_eV": 0.003, "fermi_level_below_the_valence_edge_eV": 0.437, "optical_mass_in_electron_masses": 0.756, "unscreened_plasma_energy_eV": 1.18}, "undoped_with_rigid_bands": {"fermi_level_below_the_valence_edge_eV": 0.437, "optical_mass_in_electron_masses": 0.756, "optical_mass_by_axis": {"across c": 0.715, "along c": 0.852}, "unscreened_plasma_energy_eV": 1.18, "states_at_the_fermi_level_per_eV_cm3": 3e+21}}, "band_at_the_fermi_surface": {"slope_over_the_undoped_band's": 0.98, "at_each_pair_of_k_points": [0.98, 0.98], "with_only_the_seven_nearest_put_down_to_the_array": 0.95, "with_the_array's_own_slowing": 0.88, "weight_kept_percent": 88, "on_the_dopant_percent": 5.9, "mostly_in_its_shell": "d", "on_the_replaced_atom_when_undoped_percent": 2.9}, "scattering_potential_for_holes_eV_ang3": 91.0}, "agreement": "The methods agree on the number of free carriers. At the undoped lattice the gap narrows in HSE06, r²SCAN, TASK and LAK. Against the rigid bands', the optical mass changes by no more than 8% in HSE06, r²SCAN, TASK and LAK."}, "run_times": ["PBEsol relaxation of a doped cell in VASP, 6 runs (72 atoms): 400 to 1,192 s each on 16 vCPUs (AMD EPYC, Intel Xeon).", "r²SCAN+rVV10 relaxation of a doped cell in VASP, 3 runs (72 atoms): 761 to 2,496 s each on 32 vCPUs (AMD EPYC, Intel Xeon).", "r²SCAN bands of the doped cell in VASP (72 atoms): 845 s on 32 vCPUs (AMD EPYC).", "r²SCAN+rVV10 stress of the doped cell in VASP (72 atoms): 1,264 s on 32 vCPUs (AMD EPYC).", "r²SCAN+rVV10 stress of the undoped cell in VASP (72 atoms): 1,370 s on 32 vCPUs (AMD EPYC).", "r²SCAN bands of the undoped cell in VASP (72 atoms): 874 s on 32 vCPUs (Intel Xeon).", "r²SCAN bands of the undoped cell with carriers in a uniform background in VASP (72 atoms): 738 s on 32 vCPUs (AMD EPYC).", "TASK bands of the doped cell in VASP (72 atoms): 1,147 s on 32 vCPUs (AMD EPYC).", "TASK bands of the undoped cell in VASP (72 atoms): 1,032 s on 32 vCPUs (Intel Xeon).", "TASK bands of the undoped cell with carriers in a uniform background in VASP (72 atoms): 1,128 s on 32 vCPUs (AMD EPYC).", "LAK bands of the doped cell in VASP (72 atoms): 1,299 s on 32 vCPUs (AMD EPYC).", "LAK bands of the undoped cell in VASP (72 atoms): 876 s on 32 vCPUs (Intel Xeon).", "LAK bands of the undoped cell with carriers in a uniform background in VASP (72 atoms): 881 s on 32 vCPUs (AMD EPYC).", "HSE06 bands of the doped cell in VASP (72 atoms): 6,152 s on 32 vCPUs (Intel Xeon).", "HSE06 bands of the undoped cell in VASP (72 atoms): 6,342 s on 32 vCPUs (Intel Xeon).", "HSE06 bands of the undoped cell with carriers in a uniform background in VASP (72 atoms): 6,703 s on 32 vCPUs (AMD EPYC)."]}